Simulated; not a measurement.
{"step": "Ni(CH3NC(CH2)NCH3)(Me-amd)* → Ni(Me-amd)* + CH3NC(CH2)NCH3*", "abbreviations": {"Me-amd": "N,N'-dimethylacetamidinate, C4H9N2"}, "face": "NiSi₂(111)", "about": "Part of a network of reactions for the thermal atomic layer deposition of NiSi2 on itself. The slab was cut from the crystal at rev-vdW-DF2's lattice (a = 5.437 Å), and is 10.9 Å thick, with its lowest 50% of atoms held and Si outermost. In rev-vdW-DF2 it had the lowest surface energy of 18 endings of 9 low-index faces that aren't polar, each in its smallest cell, at chemical potentials midway between those of the film's equilibria with its two neighbouring solids. In rev-vdW-DF2's tests of this slab with Cl, CO and an adatom, a finer k-mesh than the energies' moved an energy of adsorption by up to 0.02 eV (2.5%), a wider cell (where the site was the same) by 0.009 eV (1.1%), and more held layers by 0.01 eV (1.2%), where the percentages are of those energies' mean size.", "method": "Plane-wave PAW DFT in our DFT code. rev-vdW-DF2 made the structures and vibrations, from starts that learned potentials proposed, and r²SCAN+rVV10, optB88-vdW and RPBE are single points on those structures. optB88-vdW is close kin to rev-vdW-DF2, so their agreement shows little, and RPBE has no dispersion, so it binds large fragments too weakly. A star marks what is adsorbed. Each fragment is alone in its cell on a clean face, where a film that grows is crowded and rough. Energies are electronic, with no zero-point energy unless they say so. The slab is Ni48Si96, with its lowest 72 atoms held, in a cell of 1.54 nm² by 30 Å, with a dipole correction. Its k-mesh is 2×2 shifted for structures and 2×2 shifted for energies, which are extrapolated from a Gaussian smearing of 0.2 eV. Each energy had a search for lower electronic states. rev-vdW-DF2's also tested for a magnet, and the other methods have spin only where it found one. Wavenumbers are with the slab held still, so by the reduced mass the stretch of a bond to one of its atoms is too low, by up to about half where that atom is much the lighter. Reactants and products are each at their lowest found, and apart, from runs that aren't among those timed here. Atoms count as bonded within 1.22 times the sum of their covalent radii plus 0.1 Å, and hollows of different stacking aren't told apart.", "search": "The learned potential PET-MAD began 32 scans, and refined the lowest, which it also tried at 24 other places. Another learned potential climbed from 32 copies of the lowest tops. DFT tried 3 of the lowest paths, and a lower one may exist. Moves between sites and conformers are taken to be faster than the step. One calculator jumped between all these structures, which is the likely cause of any warning on its trajectory's energy.", "known_errors": ["Against 15 barriers of small molecules on Ru, Rh, Ir and NiAl, derived from measurements (three are those of functionals that match molecular beams, one of them RPBE), the mean absolute error was 0.41 eV (46% of the mean size) in rev-vdW-DF2, 0.50 (55%) in r²SCAN+rVV10, 0.35 (39%) in optB88-vdW and 0.16 (18%) in RPBE. On average rev-vdW-DF2 put the 7 from the gas 0.56 eV (77%) too low, the 5 splittings on the surface 0.29 eV (31%) too low and the 3 recombinations 0.28 eV (22%) too high. In rev-vdW-DF2, 29 differences between them of over 0.2 eV (0.87 on average) were 58% off, and 86% had the right sign. So rev-vdW-DF2 missed our pass mark (0.2 eV and 25%, with differences under 50% off and 85% right in sign). RPBE met it. Trends between faces are barely tested. No measured case had a halogen, a precursor or a large ligand, or was on Mo or a silicide.", "In all 26 whole reactions that were checked against tabulated enthalpies (of metal halides, carbonyls and RuO₄), all four methods put the way from the gaseous precursor to the film too far uphill, by a mean 1.6 to 1.9 eV a molecule (47% to 57% of the mean size). Their spread doesn't show this error, and how it's shared among the steps is unknown.", "A random 162 steps were searched again on PET-MAD alone, about three times as hard and from another seed. In rev-vdW-DF2 its top was over 0.1 eV lower (about 14% of a typical barrier) in 24, and that much higher in 11. Only 10 of the lower ones were converged saddles that lead to the products, and those were at most 0.5 eV lower.", "As a test of the program alone, VASP made r²SCAN+rVV10 single points on the same structures for 1099 steps of smaller fragments without spin. Its barriers differed from our DFT code's by a mean 0.004 eV (0.6% of their mean size), and by at most 0.03."], "outcome": "The top is a saddle that was converged on DFT's forces, with a negative curvature along its mode. DFT relaxations from its two sides gave the structures before and after it. Those could stop at 0.05 eV/Å, so either may be a shelf and no true minimum.", "top_above_the_reactants_eV": {"rev-vdW-DF2": 0.14, "r²SCAN+rVV10": 0.15, "optB88-vdW": 0.2, "RPBE": 0.17, "range": "0.06 eV, 36% of their mean size (0.06 eV without RPBE)"}, "reaction_energy_eV": {"rev-vdW-DF2": -1.02, "r²SCAN+rVV10": -1.0, "optB88-vdW": -0.92, "RPBE": -1.2, "range": "0.28 eV, 27% of their mean size (0.10 eV without RPBE)", "signs": "agree"}, "rates": {"about": "By transition-state theory, at kT/h over the highest in free energy of the top and the two sides, with no tunnelling, diffusion or count of equivalent paths. Where two fragments meet, a constant is per site, and is to be multiplied by both coverages. The adsorbate's atoms vibrate harmonically on a rigid slab, with imaginary modes and those under 50 cm⁻¹ raised to that, which understates the entropy of what is loosely bound.", "°C": [200, 300, 400], "forward": {"rev-vdW-DF2_zero_point_change_to_the_top_eV": 0.0, "rev-vdW-DF2_prefactor_over_the_top_at_300_°C_per_s": "1.8e+12", "log10_rate_constant_per_s": {"rev-vdW-DF2": [10.8, 11.0, 11.2], "r²SCAN+rVV10": [10.7, 11.0, 11.2], "optB88-vdW": [10.1, 10.5, 10.7], "RPBE": [10.5, 10.8, 11.0], "range": [0.7, 0.5, 0.5], "range_without_RPBE": [0.7, 0.5, 0.5]}}, "backward": {"rev-vdW-DF2_zero_point_change_to_the_top_eV": -0.03, "rev-vdW-DF2_prefactor_over_the_top_at_300_°C_per_s": "2.8e+12", "log10_rate_constant_per_s": {"rev-vdW-DF2": [0.4, 2.5, 4.0], "r²SCAN+rVV10": [0.5, 2.6, 4.1], "optB88-vdW": [0.8, 2.8, 4.3], "RPBE": [-1.9, 0.6, 2.4], "range": [2.7, 2.2, 1.9], "range_without_RPBE": [0.4, 0.3, 0.3]}}}, "in_rev-vdW-DF2": {"apart": {"Ni(CH3NC(CH2)NCH3)(Me-amd)*": "Ni to 1 Ni and 2 Si; C to 1 Si; N to 1 Si (×2)", "Ni(Me-amd)*": "Ni to 3 Ni and 4 Si; N to 1 Si", "CH3NC(CH2)NCH3*": "C to 1 Si; N to 1 Si (×2)"}, "along_the_path": {"before": {"eV_against_the_top_on_the_structures_mesh": -0.12, "parting_Ni1–N6_Å": 2.06, "bonded": "Ni to 1 Ni and 2 Si; C to 1 Si; N to 1 Si (×3)"}, "top": {"eV_against_the_top_on_the_structures_mesh": 0.0, "parting_Ni1–N6_Å": 2.29, "bonded": "Ni to 1 Ni and 3 Si; C to 1 Si; N to 1 Si (×3)"}, "after": {"eV_against_the_top_on_the_structures_mesh": -1.16, "parting_Ni1–N6_Å": 3.34, "bonded": "Ni to 3 Ni and 4 Si; C to 1 Si; N to 1 Si (×3)"}}, "at_the_top": {"bonds_to_the_slab_Å": {"Ni1–Si(s)": [2.21, 2.31, 2.66], "Ni1–Ni(s)": [2.45], "C2–Si(s)": [2.13], "N6–Si(s)": [1.89], "N11–Si(s)": [1.85], "N20–Si(s)": [1.82]}, "own_bonds_Å": {"C2–C5": 1.45, "Ni1–N6": 2.29, "C5–N6": 1.41, "N6–C7": 1.48, "C5–N11": 1.38, "N11–C12": 1.48, "C16–N20": 1.47, "N20–C21": 1.37, "C21–C22": 1.51, "Ni1–N26": 1.9, "C21–N26": 1.31, "N26–C27": 1.47}, "bader_charge_e": -2.03, "bader_charges_e": {"Ni1": 0.14, "C2": -0.38, "C5": 0.77, "N6": -1.29, "C7": 0.3, "N11": -1.34, "C12": 0.3, "C16": 0.32, "N20": -1.41, "C21": 1.02, "C22": 0.02, "N26": -1.12, "C27": 0.32}, "work_function_eV": {"clean": 4.74, "with_it": 3.4}, "d_band_centre_of_the_bonded_atoms_when_clean_eV": -2.66, "largest_move_of_a_slab_atom_Å": 0.19, "wavenumbers_cm-1": "88i 47 62 97 104 106 121 134 152 158 174 188 190 199 203 212 220 260 260 280 287 296 318 342 354 379 392 398 492 519 541 563 662 670 755 816 826 925 946 972 999 1021 1023 1074 1075 1087 1088 1091 1106 1116 1123 1134 1143 1236 1271 1323 1351 1385 1394 1400 1408 1417 1418 1421 1428 1429 1433 1435 1449 1451 1451 1460 1553 2874 2891 2910 2911 2950 2961 2969 2972 2980 3000 3002 3005 3009 3021 3022 3060 3085", "structure_Å": "Ni1 0.00 0.00 1.08; C2 1.16 -4.34 2.09; H3 0.63 -5.20 2.52; H4 2.17 -4.25 2.50; C5 0.39 -3.13 1.93; N6 1.07 -1.90 1.76; C7 2.22 -1.70 2.67; H8 1.92 -1.93 3.70; H9 2.52 -0.65 2.60; H10 3.10 -2.32 2.39; N11 -0.98 -3.19 1.76; C12 -1.68 -4.19 2.58; H13 -1.36 -4.10 3.63; H14 -2.76 -3.97 2.52; H15 -1.54 -5.23 2.24; C16 2.79 3.28 2.55; H17 2.98 2.88 3.55; H18 3.66 3.04 1.93; H19 2.70 4.38 2.59; N20 1.60 2.64 1.96; C21 0.66 2.20 2.85; C22 0.42 3.02 4.10; H23 0.81 2.52 5.00; H24 -0.66 3.17 4.24; H25 0.90 4.00 4.02; N26 -0.04 1.11 2.62; C27 -1.09 0.72 3.57; H28 -1.98 1.37 3.47; H29 -1.39 -0.31 3.35; H30 -0.74 0.77 4.61; Si(s) 0.43 0.71 -1.44; Ni(s) -0.68 -1.25 -0.92; Si(s) 1.49 -1.39 -0.01; Si(s) -1.79 0.65 -0.03; Si(s) 1.50 -4.99 0.09; Si(s) -1.65 -3.10 0.04; Si(s) 1.51 2.55 0.15"}}, "notes": ["Whatever has over nine atoms other than H is in a wider cell than the rest. Each energy is taken against its own cell's clean slab."], "run_times": ["a search for a fragment's poses with the learned potential PET-MAD (174 atoms): 2,298 s on 16 vCPUs (AMD EPYC).", "a search for a step's saddles with the learned potential PET-MAD (174 atoms): 2,379 s on 16 vCPUs (AMD EPYC).", "rev-vdW-DF2 search for a saddle and its ends in our DFT code, with the learned potential PET-MAD choosing the steps (174 atoms): 1,710 s on 16 vCPUs (AMD EPYC).", "rev-vdW-DF2 relaxation of a slab in our DFT code (144 atoms): 56 s on 16 vCPUs (AMD EPYC).", "rev-vdW-DF2 single point on a slab in our DFT code, with a search for lower electronic states, 3 runs (144 to 174 atoms): 43 to 505 s each on 16 vCPUs (AMD EPYC).", "r²SCAN+rVV10 single point on a slab in our DFT code, with a search for lower electronic states, 2 runs (144 to 174 atoms): 229 to 282 s each on 16 vCPUs (AMD EPYC).", "optB88-vdW single point on a slab in our DFT code, with a search for lower electronic states, 2 runs (144 to 174 atoms): 49 to 107 s each on 16 vCPUs (AMD EPYC, Intel Xeon).", "RPBE single point on a slab in our DFT code, with a search for lower electronic states, 2 runs (144 to 174 atoms): 35 to 49 s each on 16 vCPUs (AMD EPYC).", "searches for saddles and their ends with a learned potential, and not DFT (174 atoms): 15 s on one shared H100.", "rev-vdW-DF2 force constants of an adsorbate by finite differences in our DFT code, 5 runs (174 atoms): 1,153 to 2,615 s each on 16 vCPUs (AMD EPYC, Intel Xeon)."]}